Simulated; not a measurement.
{"formula": "C19H15F3N2", "space_group": "P-1", "property": "band gap", "method": {"name": "HSE06, without phonons or spin–orbit coupling, but for the values that name the coupling", "program": "dft", "known_error": ""}, "notes": ["Coordinates of k are in the reciprocal axes of the conventional cell."], "values": {"band_gap_eV": 3.54, "gap_type": "indirect", "valence_top_at": "zone-boundary point k = (0.5, 0, −0.5)", "conduction_bottom_at": "Γ", "least_direct_gap_eV": 3.59, "least_direct_gap_at": "zone-boundary point k = (0.5, 0, −0.5)", "band_gap_with_spin_orbit_eV": 3.54}, "structure": {"cell": {"a": 5.891, "b": 9.116, "c": 14.785, "alpha": 107.93, "beta": 90.91, "gamma": 90.42}, "sites": [["C", "2i", -0.0144, 0.4085, 0.2736], ["C", "2i", 0.0197, 0.1443, 0.9405], ["C", "2i", 0.0661, 0.4475, 0.7253], ["C", "2i", 0.064, 0.3558, 0.8694], ["C", "2i", 0.08, 0.6016, 0.2066], ["C", "2i", 0.1248, 0.6771, 0.6682], ["C", "2i", 0.1728, 0.3489, 0.2096], ["C", "2i", 0.229, 0.7485, 0.2404], ["C", "2i", 0.231, 0.4634, 0.1684], ["C", "2i", 0.2804, 0.0624, 0.6015], ["C", "2i", 0.2835, 0.1365, 0.532], ["C", "2i", 0.2898, 0.2107, 0.1868], ["C", "2i", 0.3881, 0.7151, 0.3907], ["C", "2i", 0.3906, 0.7884, 0.3202], ["C", "2i", 0.4079, 0.4431, 0.1057], ["C", "2i", 0.4406, 0.0994, 0.6746], ["C", "2i", 0.4496, 0.2475, 0.5362], ["C", "2i", 0.465, 0.1897, 0.1219], ["C", "2i", 0.4755, 0.6959, 0.9182], ["H", "2i", 0.1107, 0.9316, 0.0464], ["H", "2i", 0.1124, 0.4551, 0.9299], ["H", "2i", 0.1005, 0.2103, 1.0076], ["H", "2i", 0.1478, 0.0732, 0.894], ["H", "2i", 0.199, 0.3769, 0.6851], ["H", "2i", 0.1529, 0.975, 0.5988], ["H", "2i", 0.1587, 0.1073, 0.4746], ["H", "2i", 0.218, 0.2956, 0.8369], ["H", "2i", 0.2476, 0.1205, 0.2175], ["H", "2i", 0.2595, 0.6287, 0.3886], ["H", "2i", 0.339, 0.7146, 0.9687], ["H", "2i", 0.4371, 0.0427, 0.729], ["H", "2i", 0.4545, 0.5342, 0.0762], ["H", "2i", 0.4531, 0.3054, 0.4824], ["H", "2i", 0.4433, 0.918, 0.8973], ["N", "2i", 0.0869, 0.7507, 0.1029], ["N", "2i", 0.2263, 0.8233, 0.1791], ["F", "2i", 0.0115, 0.3161, 0.4052], ["F", "2i", 0.1717, 0.825, 0.7195], ["F", "2i", 0.3197, 0.6131, 0.6306]], "relaxed_in": "r²SCAN+rVV10", "starting_structure": "a measured one from the Crystallography Open Database"}, "ground_state": {"method": "r²SCAN+rVV10", "program": "dft", "energy_above_hull_meV_per_atom": 289, "band_gap_eV": 2.71, "magnetic_order": "none"}, "notes_on_the_results": {"notes": ["Spin–orbit coupling doesn't change the gap in r²SCAN on this structure, and so is taken not to change HSE06's.", "The remaining notes are on the crystal's structure and ground state.", "Its volume ends 6% smaller than in the measured structure from which it began. The calculation leaves out thermal and zero-point expansion."]}, "run_times": {"this_property": ["HSE06 single point with band energies (78 atoms, 12 k-points, bands at 5 k-points): 55 s on 32 vCPUs (Intel Xeon).", "r²SCAN single point, 2 runs (78 atoms): 20 s (18 k-points) and 56 s (64 k-points) on 16 vCPUs (Intel Xeon).", "r²SCAN single point with band energies, 3 runs (78 atoms, 18 k-points): from 17 s (bands at 44 k-points) to 85 s (bands at 88 k-points) on 16 vCPUs, summing to 2.1 min.", "r²SCAN+SOC single point with band energies (78 atoms, 18 k-points, with a search for the band edges over many further k-points): 49 s on 16 vCPUs (Intel Xeon).", "Together these used 97 vCPU-minutes.", "Of these, the runs added for a study of the band edges with spin–orbit coupling (methods run: r²SCAN, r²SCAN+SOC) used 67 vCPU-minutes.", "A calculation may also rest on runs that weren't added for it."]}}